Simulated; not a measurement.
{"formula": "Ag2PdCl4", "space_group": "Cmce", "property": "spin–orbit splittings at the band edges", "method": {"name": "r²SCAN with spin–orbit coupling", "program": "dft", "known_error": "In our tests on 11 semiconductors with no atom heavier than tellurium, r²SCAN's split-off energies were typically 5% under the measured ones (in Carrier and Wei, arXiv:cond-mat/0403409), while its gaps are usually too narrow, and its spin splittings have had only one test against measurement (Sakano et al., arXiv:1205.3005)."}, "notes": ["The bands, and so the gap, were made self-consistent with spin–orbit coupling, with no atom moved.", "The crystal has an inversion, which with time reversal keeps every level twofold, so no band's spins are split.", "Coordinates of k are in the reciprocal axes of the conventional cell.", "The remaining notes are on the crystal's structure and ground state.", "r²SCAN puts Cu's and Ag's filled d levels too high, so such a compound's gap is typically 1 to 2 eV too narrow, and can close."], "structure": {"cell": {"a": 10.109, "b": 8.076, "c": 8.1}, "sites": [["Ag", "8e", 0.25, 0.2247, 0.25], ["Pd", "4a", 0, 0, 0], ["Cl", "8d", 0.2295, 0, 0], ["Cl", "8f", 0, 0.1957, 0.7907]], "relaxed_in": "r²SCAN", "starting_structure": "a measured one from the Crystallography Open Database"}, "values": {"r²SCAN_gap_without_the_coupling_eV": 1.14, "r²SCAN_gap_with_the_coupling_eV": 1.12, "valence_top_at": "Γ", "conduction_bottom_at": "near k = (0, 0.58, 0)", "valence_spin_splitting_meV": 0, "valence_spin_splitting_coefficient_α_eV_Å": 0, "conduction_spin_splitting_meV": 0, "conduction_spin_splitting_coefficient_α_eV_Å": 0}, "ground_state": {"method": "r²SCAN", "program": "dft", "energy_above_hull_meV_per_atom": 2, "magnetic_order": "none"}, "notes_on_the_results": {"notes": ["Without the coupling, neither edge is a threefold level that lies clear of the other bands, so no split-off energy is given."]}, "run_times": {"this_property": ["r²SCAN+SOC single point with band energies (14 atoms, 32 k-points, with a search for the band edges over many further k-points): 22 s on 16 vCPUs (AMD EPYC)."]}}